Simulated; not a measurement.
{"formula": "Mg4TiIn5", "space_group": "P4/mmm", "property": "Bader charges", "method": {"name": "r²SCAN, with Bader's analysis of the density", "program": "our DFT code", "known_error": "In our tests on over 100 crystals, our DFT code's and VASP's mean charges of an element differed by 0.01 e in the median, and by about 0.3 e at most, in perchlorates, where our DFT code's match a calculation with all the electrons."}, "notes": ["Sites are numbered by element in the order of the structure's list, and are given only where an element's atoms differ by 0.05 e or more.", "A Bader charge is not an oxidation state: in a salt it's usually smaller, and in an alloy it also counts how the atoms share the space.", "Our own script averages the atoms' charges, and gives any maximum of the density on a bond between two like atoms of a non-metal or metalloid to those atoms.", "Electrons between the atoms, as in an electride, count as an atom's unless the density has a maximum there.", "The remaining notes are on the crystal's structure and ground state.", "r²SCAN can give a metal moments that are too large, or that the real one lacks, and can choose the wrong order."], "structure": {"cell": {"a": 3.146, "c": 22.079}, "sites": [["Mg", "2g", 0, 0, 0.1943], ["Mg", "2g", 0, 0, 0.3986], ["Ti", "1a", 0, 0, 0], ["In", "1d", 0.5, 0.5, 0.5], ["In", "2h", 0.5, 0.5, 0.0933], ["In", "2h", 0.5, 0.5, 0.2967]], "relaxed_in": "r²SCAN", "starting_structure": "a calculated one from the Alexandria database"}, "values": {"mean_charges_e": {"Mg": 1.43, "Ti": 0.87, "In": -1.31}, "charges_of_unlike_sites_e": {"In1": -1.41, "In2": -1.2, "In3": -1.38}, "mean_basin_volumes_Å3": {"Mg": 8.1, "Ti": 14.8, "In": 34.3}}, "ground_state": {"method": "r²SCAN", "program": "our DFT code", "energy_above_hull_meV_per_atom": 39, "magnetic_order": "antiferromagnetic"}, "run_times": {"this_property": ["Our DFT code, r²SCAN single point with Bader charges (20 atoms, 256 k-points, spin-polarised): 79 s on 16 vCPUs (AMD EPYC)."]}}